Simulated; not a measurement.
{"formula": "Cu3Sb2", "space_group": "Ibam", "property": "orbital make-up of the electronic states", "method": {"name": "r²SCAN, with Löwdin's projections of the states", "program": "our DFT code", "known_error": "In our tests on 61 crystals, our DFT code and VASP agreed within 0.05 eV on a centre and 1 point on a share nine times in ten, but another choice of orbitals often changes a share by 10 to 60% of itself, and typically moves a centre by 0.1 eV, or by 0.3 for an early metal's d and 0.7 for a metal's p."}, "notes": ["Our DFT code projects the states on free atoms' orbitals, made orthogonal by Löwdin's method, and our own script averages over energy, so counts and shares are approximate.", "A shell's centre is the mean energy of the middle 80% of its filled states, over all its element's atoms, and its marks are the means around their 10% and 90% points. Its count includes its share of the bonds, so a formally empty shell has one too.", "Energies are from the Fermi level, and states are counted down to −12 eV, or −17 for Sb 5s and Sb 5p. A shell may have gaps between its marks, so its centre is a mean and needn't be a level. Weight in a distant band can pull a mark far out, and the centre too.", "Densities of states are of both spins, and are converged to about 5%, except beside narrow peaks and in dips. Those at the Fermi level are averaged over about 0.1 eV, so beside a steep edge they take in its tail.", "The rest of the states lies in shells that aren't named, such as most elements' outer s, or in no orbital, as between the atoms. Most metals' empty p shells aren't projected on, so their neighbours' counts and shares take in part of that weight.", "These states are calculated without spin–orbit coupling, which would split Sb 5p."], "values": {"filled_shells": {"Cu 3d": {"electrons_per_atom": 9.7, "centre_eV": -3.29, "lower_mark_eV": -4.5, "upper_mark_eV": -2.3}, "Sb 5s": {"electrons_per_atom": 1.8, "centre_eV": -9.4, "lower_mark_eV": -11.3, "upper_mark_eV": -3.0}, "Sb 5p": {"electrons_per_atom": 3.7, "centre_eV": -3.39, "lower_mark_eV": -6.2, "upper_mark_eV": -0.6}}, "states_at_the_fermi_level_per_eV_per_atom": 0.4, "mean_states_per_eV_per_atom_in_ranges_from_the_fermi_level": {"−1.5 to 0 eV": 0.46, "−0.3 to 0 eV": 0.41, "0 to 0.3 eV": 0.36, "0 to 1.5 eV": 0.32}, "shares_at_the_fermi_level_percent": {"Sb 5p": 63, "Cu 3d": 20, "Sb 5s": 4, "the rest": 13}, "states_at_the_fermi_level_per_eV_per_atom_of_its_element": {"Cu 3d": 0.13, "Sb 5s": 0.037, "Sb 5p": 0.63}}, "structure": {"cell": {"a": 6.044, "b": 10.833, "c": 5.465}, "sites": [["Cu", "4a", 0, 0, 0.25], ["Cu", "8j", 0.2142, 0.3826, 0], ["Sb", "8j", 0.2165, 0.6394, 0]], "relaxed_in": "r²SCAN", "starting_structure": "a calculated one from the Alexandria database"}, "ground_state": {"method": "r²SCAN", "program": "our DFT code", "energy_above_hull_meV_per_atom": 87, "magnetic_order": "none"}, "notes_on_the_results": {"notes": ["Within 1.5 eV of the Fermi level the density of states, per eV and atom and averaged over about 0.1 eV, is highest (0.59) at the lower end of that range. Within 1.5 eV of the Fermi level it is lowest (0.29) at the upper end of that range.", "The remaining notes are on the crystal's structure and ground state.", "The crystal's relaxation began in space group C2/c with 10 atoms in the primitive cell, and ended within 0.03 Å of the higher symmetry of space group Ibam."]}, "run_times": {"this_property": ["Our DFT code, r²SCAN single point with density of states (10 atoms, 7×7×7 k-mesh, 2,366-point k-mesh for the density of states): 56 s on 16 vCPUs (Intel Xeon)."]}}